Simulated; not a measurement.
{"formula": "Nb5V2Mo5", "space_group": "C2/m", "property": "orbital make-up of the electronic states", "method": {"name": "r²SCAN, with Löwdin's projections of the states", "program": "our DFT code", "known_error": "In our tests on 61 crystals, our DFT code and VASP agreed within 0.05 eV on a centre and 1 point on a share nine times in ten, but another choice of orbitals often changes a share by 10 to 60% of itself, and typically moves a centre by 0.1 eV, or by 0.3 for an early metal's d and 0.7 for a metal's p."}, "notes": ["Our DFT code projects the states on free atoms' orbitals, made orthogonal by Löwdin's method, and our own script averages over energy, so counts and shares are approximate.", "A shell's centre is the mean energy of the middle 80% of its filled states, over all its element's atoms, and its marks are the means around their 10% and 90% points. Its count includes its share of the bonds, so a formally empty shell has one too.", "Energies are from the Fermi level, and states are counted down to −17 eV. A shell may have gaps between its marks, so its centre is a mean and needn't be a level. Weight in a distant band can pull a mark far out, and the centre too.", "Densities of states are of both spins, and are converged to about 5%, except beside narrow peaks and in dips. Those at the Fermi level are averaged over about 0.1 eV, so beside a steep edge they take in its tail.", "The rest of the states lies in shells that aren't named, such as most elements' outer s, or in no orbital, as between the atoms. Most metals' empty p shells aren't projected on, so their neighbours' counts and shares take in part of that weight."], "structure": {"cell": {"a": 13.457, "b": 4.464, "c": 7.842, "beta": 124.81}, "sites": [["Nb", "2a", 0, 0, 0], ["Nb", "4i", 0.0862, 0, 0.4204], ["Nb", "4i", 0.1694, 0, 0.838], ["V", "4i", 0.3323, 0, 0.6697], ["Mo", "2d", 0, 0.5, 0.5], ["Mo", "4i", 0.2498, 0, 0.2584], ["Mo", "4i", 0.4185, 0, 0.0857]], "relaxed_in": "r²SCAN", "starting_structure": "a calculated one from the Alexandria database"}, "values": {"filled_shells": {"Nb 4d": {"electrons_per_atom": 4.2, "centre_eV": -2.05, "lower_mark_eV": -3.8, "upper_mark_eV": -0.4}, "V 3d": {"electrons_per_atom": 3.8, "centre_eV": -1.37, "lower_mark_eV": -3.2, "upper_mark_eV": -0.3}, "Mo 4d": {"electrons_per_atom": 5.3, "centre_eV": -2.08, "lower_mark_eV": -3.7, "upper_mark_eV": -0.6}}, "states_at_the_fermi_level_per_eV_per_atom": 0.72, "mean_states_per_eV_per_atom_in_ranges_from_the_fermi_level": {"−1.5 to 0 eV": 1.3, "−0.3 to 0 eV": 1.03, "0 to 0.3 eV": 0.6, "0 to 1.5 eV": 0.59}, "shares_at_the_fermi_level_percent": {"Nb 4d": 38, "Mo 4d": 26, "V 3d": 20, "the rest": 17}, "states_at_the_fermi_level_per_eV_per_atom_of_its_element": {"Nb 4d": 0.65, "V 3d": 0.86, "Mo 4d": 0.45}}, "ground_state": {"method": "r²SCAN", "program": "our DFT code", "energy_above_hull_meV_per_atom": 54, "magnetic_order": "none"}, "notes_on_the_results": {"notes": ["Within 1.5 eV of the Fermi level the density of states, per eV and atom and averaged over about 0.1 eV, is highest (1.59) at −0.65 eV. It stays above half of that from −2.38 to −0.03 eV, which reaches beyond those 1.5 eV. Within 1.5 eV of the Fermi level it is lowest (0.49) at +0.60 eV."]}, "run_times": {"this_property": ["Our DFT code, r²SCAN single point with density of states (12 atoms, 9×9×9 k-mesh, 17×17×17 k-mesh for the density of states): 2.5 min on 16 vCPUs (AMD EPYC)."]}}